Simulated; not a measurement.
{"formula": "Sc(OH)2Cl", "space_group": "P2_1/m", "property": "Bader charges", "method": {"name": "r²SCAN+rVV10, with Bader's analysis of the density", "program": "our DFT code", "known_error": "In our tests on over 100 crystals, our DFT code's and VASP's mean charges of an element differed by 0.01 e in the median, and by about 0.3 e at most, in perchlorates, where our DFT code's match a calculation with all the electrons."}, "notes": ["A Bader charge is not an oxidation state: in a salt it's usually smaller, and in an alloy it also counts how the atoms share the space.", "Our own script averages the atoms' charges, and gives any maximum of the density on a bond between two like atoms of a non-metal or metalloid to those atoms.", "The remaining notes are on the crystal's structure and ground state.", "The gap in r²SCAN+rVV10 is typically 20 to 30% too narrow, by our tests."], "values": {"mean_charges_e": {"Sc": 2.14, "O": -1.3, "H": 0.6, "Cl": -0.74}, "mean_basin_volumes_Å3": {"Sc": 8.7, "O": 12.4, "H": 2.0, "Cl": 24.7}}, "structure": {"cell": {"a": 5.992, "b": 3.312, "c": 6.431, "beta": 103.22}, "sites": [["Sc", "2e", 0.2261, 0.25, 0.4034], ["O", "2e", 0.038, 0.25, 0.6566], ["O", "2e", 0.6078, 0.25, 0.4081], ["H", "2e", 0.1185, 0.25, 0.8059], ["H", "2e", 0.6307, 0.25, 0.2636], ["Cl", "2e", 0.721, 0.25, 0.9129]], "relaxed_in": "r²SCAN+rVV10", "starting_structure": "a calculated one from the Open Quantum Materials Database"}, "ground_state": {"method": "r²SCAN+rVV10", "program": "our DFT code", "energy_above_hull_meV_per_atom": 3, "magnetic_order": "none"}, "run_times": {"this_property": ["Our DFT code, r²SCAN+rVV10 single point with Bader charges (12 atoms, 320 k-points): 9 s on 16 vCPUs (Intel Xeon)."]}}